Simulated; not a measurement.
{"formula": "K2O2", "space_group": "Cmce", "property": "lattice thermal conductivity", "of": {"temperature_K": 300}, "method": {"name": "the phonons' Boltzmann equation with three-phonon, four-phonon and isotope scattering, and wave-like tunnelling between branches, on forces from r²SCAN", "program": "The DFT code, phono3py 4.13 and FourPhonon 1.3, with our own scripts for the force constants", "known_error": "In our test of r²SCAN near 300 K on 7 crystals with such strongly damped phonons, it was typically a factor of 1.4 from the measured value, and mostly too low."}, "notes": ["The conductivity is a mean over directions, for the perfect lattice as it is at 0 K, whether or not that survives to this temperature.", "The force constants were fitted to the forces in 140 randomly displaced supercells, with Born charges found by perturbation theory with r²SCAN.", "The strongest bonds set the cubic forces' share, which says little of a loosely held atom.", "The carriers' medians are weighted by the heat that each mode carries, and that of the free path needn't be the product of the other two. These medians follow whichever modes still carry the heat, so more scattering can raise them.", "Branches are counted from the lowest at each wavevector.", "The phonons' mesh has 1,458 wavevectors, and a listed mode's share of the heat is that of all its equivalent wavevectors together. The modes nearest Γ also stand for the longer waves that the mesh misses, so their shares, and those of the lowest frequencies, depend on the mesh.", "Tunnelling between branches is in the conductivity, and is left out of the shares of the heat and of the medians.", "The grains' walls are taken to scatter every phonon. The values by axis within one grain have the bulk crystal's tunnelling.", "Wavevectors q are in the reciprocal axes of the conventional cell.", "The remaining notes are on the crystal's structure and ground state.", "The gap in r²SCAN is typically 20 to 30% too narrow, by our tests."], "caution": "Some of these results are doubtful; see the notes after them.", "structure": {"cell": {"a": 6.694, "b": 6.961, "c": 6.45}, "sites": [["K", "8e", 0.25, 0.159, 0.25], ["O", "8f", 0, 0.0874, 0.5687]], "relaxed_in": "r²SCAN", "starting_structure": "a measured one from the Crystallography Open Database"}, "values": {"conductivity_W_per_m_K": 3.2, "conductivity_by_axis_W_per_m_K": {"a": 3.3, "b": 3.0, "c": 3.3}, "isotopically_pure_conductivity_W_per_m_K": 3.2, "conductivity_in_100_nm_grains_W_per_m_K": 2.4, "conductivity_by_axis_within_one_100_nm_grain_W_per_m_K": {"a": 2.5, "b": 2.2, "c": 2.5}, "frequency_below_which_heat_is_carried_in_100_nm_grains_cm-1": {"50%": 69, "90%": 168}, "percent_of_heat_by_the_lowest_three_branches_in_100_nm_grains": 65, "lattice_thermal_diffusivity_mm2_per_s": 1.6, "isochoric_heat_capacity_MJ_per_m3_K": 1.94, "heat_carriers": {"median_free_path_nm": 17, "median_speed_km_per_s": 2.6, "median_lifetime_ps": 5.8, "percent_of_heat_capacity_that_carries_half_the_heat": 1.3}, "frequency_below_which_heat_is_carried_cm-1": {"50%": 56, "90%": 153}, "percent_of_heat_by_frequency_cm-1": {"0 to 20": 5, "20 to 40": 32, "40 to 60": 17, "60 to 80": 14, "80 to 100": 9, "100 to 120": 5, "120 to 140": 5, "140 to 160": 5, "160 to 180": 3, "180 to 200": 2, "over 200": 4}, "percent_of_heat_by_branch": {"1": 29, "2": 23, "3": 22, "4": 6, "5": 2, "6": 2, "7 to 24": 16}, "modes_that_carry_the_most_heat": [{"branch": 1, "at": "q = (1/9, 1/9, 0)", "equivalent_wavevectors": 4, "frequency_cm-1": 21, "speed_km_per_s": 2.8, "lifetime_ps": 110, "percent_of_heat": 3.5}, {"branch": 3, "at": "q = (1/9, 0, 0)", "equivalent_wavevectors": 2, "frequency_cm-1": 30, "speed_km_per_s": 5.3, "lifetime_ps": 38, "percent_of_heat": 2.6}, {"branch": 3, "at": "q = (0, 0, 1/9)", "equivalent_wavevectors": 2, "frequency_cm-1": 26, "speed_km_per_s": 4.6, "lifetime_ps": 47, "percent_of_heat": 2.5}, {"branch": 1, "at": "q = (1/9, 0, 1/9)", "equivalent_wavevectors": 4, "frequency_cm-1": 21, "speed_km_per_s": 2.6, "lifetime_ps": 87, "percent_of_heat": 2.4}, {"branch": 3, "at": "q = (0, 1/9, 0)", "equivalent_wavevectors": 2, "frequency_cm-1": 25, "speed_km_per_s": 4.7, "lifetime_ps": 46, "percent_of_heat": 2.3}, {"branch": 2, "at": "q = (1/9, 1/9, 1/9)", "equivalent_wavevectors": 8, "frequency_cm-1": 27, "speed_km_per_s": 2.7, "lifetime_ps": 39, "percent_of_heat": 2.2}, {"branch": 1, "at": "q = (0, 1/9, 1/9)", "equivalent_wavevectors": 4, "frequency_cm-1": 17, "speed_km_per_s": 2.2, "lifetime_ps": 87, "percent_of_heat": 1.8}, {"branch": 3, "at": "q = (0, 1/9, 1/9)", "equivalent_wavevectors": 4, "frequency_cm-1": 38, "speed_km_per_s": 4.8, "lifetime_ps": 15, "percent_of_heat": 1.5}], "heat_capacity_weighted_anharmonic_linewidth_percent_of_frequency": 6.8, "that_linewidth_without_four_phonon_scattering_percent": 3.8, "cubic_forces_at_classical_thermal_displacements_percent_of_harmonic": 28, "four_phonon_percent_of_heat_carrying_phonons_scattering": 12, "tunnelling_percent_of_conductivity": 8}, "ground_state": {"method": "r²SCAN", "program": "dft", "energy_above_hull_meV_per_atom": 0, "magnetic_order": "none"}, "notes_on_the_results": {"notes": ["The conductivity would be 13% higher without four-phonon scattering, and 1% lower in the relaxation-time approximation.", "Our own correction for the longest sound waves, which phono3py's mesh samples poorly, gives 10% of the conductivity.", "Tunnelling isn't calculated again for the mean values without four-phonon scattering, with one isotope of each element and in grains, but is held at 0.27 W/(m K).", "By the fitted force constants, the lowest optical mode at Γ is 91 cm⁻¹, with 97% of its kinetic energy on K; and the lowest mode of the waves that double the cell, at q = (0, 0, 1/2), is 62 cm⁻¹, moving the atoms mostly along a, with 84% of its kinetic energy on K and 16% on O.", "At 300 K its phonons are strongly damped. Heat then also shifts their frequencies, which is left out, and can change the value by a third or more.", "A separate calculation of its harmonic spectrum, by frozen waves, found no imaginary mode at its own wavevectors."]}, "run_times": {"this_property": ["Drawing of randomly displaced supercells: 1 s on 4 vCPUs (AMD EPYC).", "r²SCAN single point, 142 runs: from 8 s (32 atoms, 4 k-points) to 23 s (40 atoms, 2×2×2 k-mesh) on 4 vCPUs (AMD EPYC), summing to 34 min.", "r²SCAN single point, 2 runs (40 atoms, 12 k-points): 9 s each on 16 vCPUs (AMD EPYC).", "r²SCAN DFPT permittivity and Born charges with their ground state (8 atoms, 72 k-points, further k-points of its own for the field's response): 15 s on 4 vCPUs (AMD EPYC).", "phono3py and FourPhonon, phonon Boltzmann transport with three-phonon scattering and randomly sampled four-phonon processes, after a fit of force constants to given forces (8 atoms, 1,458 three-phonon q-points): 5.7 min on 16 vCPUs (Intel Xeon).", "Together these used 3.9 vCPU-hours."]}}